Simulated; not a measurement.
{"formula": "Ru4Rh5", "space_group": "I4/mmm", "property": "optical response and colour of a metal", "method": {"name": "r²SCAN", "program": "dft", "known_error": "In our tests on 21 metals, its reflectance near 633 nm missed the measured one by 4 percentage points in the median, but by 19 to 28 in copper, TiN and AuAl₂, and in an earlier test by 38 in VN."}, "notes": ["The spectrum is that of independent particles, without local fields or spin–orbit coupling. The free electrons' damping isn't calculated, but taken as 0.1 eV. The transitions between bands are smeared by 0.1 eV, and their lifetimes, which would smooth peaks and dips, are left out.", "A reflectance is a flat surface's at normal incidence, and the colour is that of its mirror reflection in daylight. They and ε are means over polarisations. The film is free-standing and has that mean ε, and the sunlight is AM1.5G. The sphere is far smaller than the wavelength, and a value for a range is a mean over photon energy.", "The lowest plasmon is taken as the first energy at which ε₁ rises through zero with an ε₂ under 2, or under 5 if that zero is sharp. The strongest peak of energy loss can lie far higher. Over 8 eV ε₁ often grazes zero, so the plasmon can be many eV wide, and another zero could have counted. Its energy hasn't been tested against measurement."], "structure": {"cell": {"a": 8.047, "c": 3.79}, "sites": [["Ru", "8i", 0.3399, 0, 0], ["Rh", "2a", 0, 0, 0], ["Rh", "8h", 0.3318, 0.3318, 0]], "relaxed_in": "r²SCAN", "starting_structure": "a calculated one from the Alexandria database"}, "values": {"unscreened_plasma_energy_of_free_electrons_eV": 6.25, "least_unscreened_plasma_energy_over_polarisations_eV": 6.05, "polarisation_of_plasmon_and_onset": "none, as they are those of the mean ε", "lowest_plasmon_eV": 9.6, "interband_onset_eV": null, "reflectance_percent": {"450 nm": 77, "550 nm": 81, "633 nm": 80, "650 nm": 80}, "permittivity_at_633_nm": {"ε1": -36, "ε2": 42}, "interband_ε2": {"0.5 eV": 335, "0.75 eV": 154, "1 eV": 90, "1.25 eV": 67, "1.5 eV": 56, "2 eV": 40, "3 eV": 20, "5 eV": 4.1}, "plasmonic_quality_−ε1/ε2_at_633_nm": 0.87, "colour_CIELAB": {"L*": 92, "a*": -1, "b*": 2, "C*": 2}, "sunlight_absorbed_by_an_opaque_piece_percent": 18, "daylight_through_a_10_nm_film_percent": 8, "width_of_hyperbolic_range_eV": 0.0, "absorption_of_a_small_sphere_in_water_um2_per_um3": {"400 to 700 nm": 5.7, "700 to 1350 nm": 1.4}, "mean_interband_ε2_from_800_to_2500_nm": 119}, "ground_state": {"method": "r²SCAN", "program": "dft", "energy_above_hull_meV_per_atom": 24, "magnetic_order": "none"}, "notes_on_the_results": {"notes": ["The free electrons' plasma energy is 6.25 eV (6.0 across c and 6.6 along c). With the transitions between bands, the lowest plasmon lies at 9.60 eV, where the mean ε₁ rises through zero and ε₂, with the free electrons' part, is 1.0.", "The mean ε₂ of the transitions between bands is already over 1 at 0.3 eV, the lowest energy that is looked at, so no onset is given. A clear window, in which it stays under 1 just above the plasmon, is looked for only where the plasmon lies under 5 eV.", "The absorption of a small sphere of it in water has no strong, clear peak between 0.5 and 5 eV, but rises to 54 μm² per μm³ by 5 eV. The sphere's plasmon needs ε₁ near −3.5 and a small ε₂."]}, "run_times": {"this_property": ["r²SCAN single point with independent-particle optics (9 atoms, 648 k-points, 161 bands, k·p interpolation between the k-points): 2.1 min on 4 vCPUs (AMD EPYC)."]}}